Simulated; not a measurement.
{"formula": "C6H18N2O6S2Zn", "space_group": "C2/c", "property": "effective masses", "method": {"name": "r²SCAN+rVV10 without spin–orbit coupling or phonons, as the bare bands' conductivity masses, averaged over each edge's carriers at 300 K", "program": "The DFT code and BoltzTraP2 26.3.1"}, "notes": ["A carrier's mass is the harmonic mean over directions.", "The distance to the next band is the least at one k-point, among the states within 0.1 eV of the edge.", "A density-of-states mass gives the effective density of states at 300 K, and can lie under the conductivity mass where a band isn't parabolic.", "Values are capped at 50 mₑ. A heavier mass is only rough, and the interpolation's noise can make it far too light.", "Coordinates of k are in the reciprocal axes of the conventional cell.", "The remaining notes are on the crystal's structure and ground state.", "The gap in r²SCAN+rVV10 is typically 20 to 30% too narrow, by our tests."], "caution": "Some of these results are doubtful; see the notes after them.", "values": {"electron_mass_mₑ": 4.3, "electron_masses_by_direction_mₑ": {"at 2° from a": 2.0, "along b": 8.3, "at 2° from the normal to the ab plane": 12}, "electron_density_of_states_mass_mₑ": 5.1, "effective_density_of_conduction_states_at_300_K_per_cm3": 2.9e+20, "conduction_bottom_at": "Γ", "distance_to_the_next_conduction_band_eV": 0.0, "hole_mass_mₑ": 31, "hole_masses_by_direction_mₑ": {"at 16° from c": 14, "at 16° from the normal to the bc plane": "over 50", "along b": "over 50"}, "hole_density_of_states_mass_mₑ": 16, "effective_density_of_valence_states_at_300_K_per_cm3": 1.6e+21, "valence_top_at": "near k = (0, 0.4, 0)", "distance_to_the_next_valence_band_eV": 0.0}, "structure": {"cell": {"a": 20.112, "b": 8.481, "c": 8.037, "beta": 107.83}, "sites": [["N", "8f", 0.0903, 0.1403, 0.0031], ["H", "8f", 0.0474, 0.1986, 0.019], ["H", "8f", 0.0856, 0.1418, 0.8703], ["H", "8f", 0.0901, 0.0247, 0.0461], ["H", "8f", 0.1319, 0.1773, 0.3422], ["H", "8f", 0.1459, 0.3487, 0.0888], ["H", "8f", 0.1959, 0.0516, 0.3071], ["H", "8f", 0.1961, 0.1925, 0.0444], ["H", "8f", 0.2113, 0.3985, 0.413], ["H", "8f", 0.2245, 0.2027, 0.6532], ["Zn", "4e", 0, 0.4728, 0.25], ["C", "8f", 0.1557, 0.2222, 0.1043], ["C", "8f", 0.1776, 0.174, 0.2951], ["C", "8f", 0.2341, 0.2818, 0.4077], ["O", "8f", 0.0182, 0.3339, 0.4545], ["O", "8f", 0.0849, 0.4206, 0.75], ["O", "8f", 0.0898, 0.1497, 0.6601], ["S", "8f", 0.0908, 0.3181, 0.5968]], "relaxed_in": "r²SCAN+rVV10", "starting_structure": "a measured one from the Crystallography Open Database"}, "ground_state": {"method": "r²SCAN+rVV10", "program": "dft", "energy_above_hull_meV_per_atom": 134, "magnetic_order": "none"}, "notes_on_the_results": {"notes": ["The valence band comes within 0.02 eV of its top at Γ too.", "Holes, whose edge lies at a point near k = (0, 0.4, 0): 14.2 mₑ at 16° from c, 61 at 16° from the normal to the bc plane and 89 along b, with a harmonic mean of 30.7. Their band comes within 0.02 eV of that edge at Γ, where the gap counts as direct. Their density-of-states mass, with all bands and valleys, is 15.9 mₑ. At the edge's own wavevector, the next band lies 0.16 eV lower. Among the states within 0.1 eV of the edge, that vertical distance falls to zero.", "The remaining notes are on the crystal's structure and ground state.", "Its volume ends 5% smaller than in the measured structure from which it began. The calculation leaves out thermal and zero-point expansion."], "on_the_method": {"known_error": "We have no test on bands as narrow as its electrons' and holes', whose masses depend strongly on the functional, and whose real carriers often hop as small polarons."}}, "run_times": {"this_property": ["r²SCAN+rVV10 single point with band energies, 5 runs (70 atoms, 16 k-points): from 16 s (bands at 25 k-points) to 2.2 min (bands at 320 k-points) on 16 vCPUs, summing to 6.6 min.", "BoltzTraP2, band interpolation and Boltzmann transport (70 atoms, 8 bands, 426 irreducible k-points): 4 s on 4 vCPUs (AMD EPYC).", "Together these used 1.8 vCPU-hours."]}}